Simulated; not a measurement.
{"formula": "TiFeAs", "space_group": "P-62m", "property": "phonon-limited electrical resistivity", "method": {"name": "An attempt at harmonic phonons and their coupling to each spin's electrons by linear response in PBEsol, without spin–orbit coupling", "program": "dft", "known_error": "It leaves out magnons and disorder of the spins, and in our tests it gave 0.24 to 0.79 times the measured resistivities of seven magnets that are ordered at 300 K, and Fe's current a polarisation of 21%, against 77% measured in a film (arXiv:2412.20531)."}, "notes": ["It's in PBEsol since we don't run r²SCAN's linear response on magnets.", "The remaining notes are on the crystal's structure and ground state.", "r²SCAN puts the magnetic metals Cr, Fe and Co too low in energy beside many of their compounds, so one that has been made can seem unstable, most of all where that element is among its competing phases.", "r²SCAN can give a metal moments that are too large, or that the real one lacks, and can choose the wrong order."], "caution": "Some of these results are doubtful; see the notes after them.", "values": {"resistivity_300K_microohm_cm": null}, "structure": {"cell": {"a": 6.434, "c": 3.492}, "sites": [["Ti", "3f", 0.4066, 0, 0], ["Fe", "3g", 0.7438, 0, 0.5], ["As", "1a", 0, 0, 0], ["As", "2d", "1/3", "2/3", 0.5]], "relaxed_in": "r²SCAN", "starting_structure": "a calculated one from the Materials Project"}, "ground_state": {"method": "r²SCAN", "program": "dft", "energy_above_hull_meV_per_atom": 28, "magnetic_order": "antiferromagnetic"}, "notes_on_the_results": {"notes": ["No value is given. PBEsol loses or turns 44% of its moments, so the response would be of another state than the ground state's. Either state may be the real one.", "In PBEsol it has an imaginary harmonic phonon, of 7.9i meV at q = (0, 0, 0.33) in the reciprocal axes of the cell that is given, as folded into the magnetic cell's zone. In this magnetic order the crystal may distort, or be held by its atoms' own motion, or the functional may be wrong. In that phonon, Fe has 51% of the atoms' mean square displacement, As 35% and Ti 14%. That displacement is 52% along c and 48% in the plane of a and b. Of the mean square motion between Fe and its nearest neighbours (As), 3% is along the bonds and the rest across them. The run stops at the first phonon past about 2.5i meV, so any that it hadn't reached may be more strongly imaginary.", "The run wasn't on the structure given, but on the one to which it relaxes again in PBEsol.", "The remaining notes are on the crystal's structure and ground state.", "A non-collinear magnetic order, of which none was calculated, is likely to be lower.", "In its magnetic order, a distortion shifts atoms by up to 0.02 Å, which is averaged out in the structure that is given."]}, "run_times": {"this_property": ["PBEsol single point (18 atoms, 36 k-points, spin-polarised): 20 s on 4 vCPUs (Intel Xeon).", "PBEsol single point (18 atoms, 360 k-points, spin-polarised): 37 s on 16 vCPUs (AMD EPYC).", "PBEsol relaxation (18 atoms, 162 k-points, spin-polarised, 7 steps): 24 s on 16 vCPUs (AMD EPYC).", "PBEsol DFPT electron–phonon coupling with its ground state and Boltzmann resistivity, stopped early after an imaginary phonon (18 atoms, 162 k-points, 6-point q-mesh, spin-polarised): 73 min on 60 vCPUs (Intel Xeon).", "Together these used 73 vCPU-hours."]}}